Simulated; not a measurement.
{"material": "amorphous Si₅₂B₄₈ oxynitride with 21% N", "nominal_atomic_percent": {"B": 18.51, "N": 12.9, "O": 48.53, "Si": 20.06}, "how_its_cells_were_made": "The learned potential PET-MAD-S 1.6 cooled 6 melts of about 101 atoms (starting temperature 4000 to 4400 K) at 110 to 120 K/ps, with its pressure corrected to DFT's, to 45% of their starting temperature, and then to 300 K in a few ps. VASP, in r²SCAN+rVV10 without spin, then relaxed each glass's atoms and volume at 0 K. Springs kept the hot anions from pairing. So fast a quench leaves more disorder than a real glass has, and the composition may really crystallise or unmix.", "caution": "Some of these results are doubtful; see the notes after them.", "cell": "Number 3 of 6. One cell's values scatter about the glass's.", "atoms_in_the_cell": {"B": 19, "N": 13, "O": 49, "Si": 20}, "structure": {"method": "A learned potential's quench, last relaxed in r²SCAN+rVV10 by our DFT code.", "cubic_cell_side_angstrom": 11.115, "positions_angstrom": {"B": [[0.13, 1.01, 11.07], [3.35, 0.93, 8.36], [5.88, 8.65, 10.91], [5.38, 8.29, 2.16], [10.66, 1.18, 2.59], [1.1, 8.01, 2.35], [6.75, 6.61, 0.68], [1.29, 0.56, 2.21], [1.6, 2.72, 6.62], [7.54, 5.23, 3.03], [4.88, 1.64, 0.78], [1.24, 3.48, 4.15], [10.54, 3.45, 5.85], [8.68, 7.03, 3.87], [3.15, 5.59, 1.5], [6.62, 0.05, 10.71], [6.43, 3.91, 7.46], [6.59, 0.59, 4.68], [4.79, 4.96, 6.21]], "N": [[2.37, 0.07, 8.35], [7.49, 6.22, 4.04], [4.16, 2.46, 1.45], [2.62, 6.63, 9.81], [5.75, 3.98, 8.67], [7.25, 1.88, 4.56], [0.79, 3.14, 5.47], [0.25, 1.1, 1.32], [5.5, 3.61, 6.34], [6.7, 9.75, 10.47], [7.95, 3.88, 2.82], [0.05, 0.81, 9.82], [6.23, 7.87, 1.03]], "O": [[4.9, 3.2, 3.87], [4.29, 1.83, 8.42], [7.26, 5.64, 1.63], [5.54, 0.75, 0.09], [2.36, 4.84, 0.65], [10.27, 3.95, 7.09], [10.83, 11.05, 7.35], [6.87, 3.57, 0.08], [5.32, 7.68, 3.36], [6.6, 8.2, 5.59], [0.56, 0.65, 3.41], [0.46, 4.41, 3.46], [0.14, 8.43, 1.48], [9.33, 6.35, 6.95], [1.14, 6.74, 2.8], [7.02, 10.47, 4.25], [0.26, 5.45, 10.09], [2.08, 8.85, 2.79], [5.34, 0.87, 5.24], [2.92, 2.93, 6.66], [0.27, 8.08, 9.95], [9.4, 9.49, 0.1], [4.77, 8.27, 10.26], [3.71, 4.99, 2.58], [9.41, 4.3, 0.52], [5.11, 5.94, 5.32], [0.89, 2.19, 7.66], [10.58, 8.57, 6.76], [9.72, 6.37, 3.27], [8.98, 5.03, 9.2], [7.89, 0.56, 10.42], [0.25, 6.44, 5.27], [0.76, 6.58, 7.79], [4.59, 9.43, 1.94], [8.75, 8.36, 4.19], [8.96, 9.69, 8.69], [2.62, 9.11, 0.24], [2.89, 3.87, 9.17], [9.44, 1.64, 2.9], [3.91, 5.1, 7.2], [4.61, 4.99, 10.78], [8.55, 10.06, 6.22], [6.82, 6.09, 10.53], [2.32, 2.94, 3.52], [7.69, 4.25, 7.09], [9.5, 3.37, 4.96], [9.49, 6.85, 0.08], [2.52, 0.09, 1.93], [3.5, 6.9, 1.18]], "Si": [[3.72, 3.36, 2.78], [10.8, 7.0, 6.67], [7.94, 4.11, 1.13], [0.81, 0.71, 8.32], [6.06, 7.01, 4.62], [2.99, 9.67, 1.74], [6.05, 4.63, 10.18], [5.68, 2.5, 5.06], [9.84, 5.41, 10.52], [3.96, 3.49, 7.91], [3.06, 4.98, 10.29], [9.07, 4.88, 7.6], [0.1, 5.95, 3.74], [8.58, 2.64, 3.87], [3.35, 7.73, 10.87], [8.38, 10.11, 10.13], [1.0, 6.74, 9.37], [9.77, 9.87, 7.29], [10.4, 8.22, 0.13], [7.73, 9.28, 5.09]]}}, "density": {"method": "The volume that VASP's r²SCAN+rVV10 gave after the learned potential's quench.", "known_error": "It was 4% from the measured density (root mean square) in 45 oxide glasses and dense films.", "g_per_cm3": 2.1}, "thermal_conductivity": {"method": "Calculated by the harmonic theory of Allen and Feldman, in r²SCAN+rVV10 without spin, by our plane-wave PAW DFT code. That relaxed the cell's atoms again at its volume, to 0.003 eV/Å, and found its force constants by perturbation theory, at 500 eV and Γ. They were interpolated to 4×4×4 wavevectors, with the long-ranged forces of the Born charges. A mode's diffusivity sums its couplings to the others by the heat flux, and we gave that sum's delta function a Gaussian's standard deviation of 1.8 meV, which is four spacings of the lower half of the modes. The modes have Bose–Einstein statistics, and the structure is frozen at every temperature. Anharmonicity, the long free paths of sound waves, any electrons' heat and a film's interfaces are left out.", "known_error": "It usually reads low, and it failed its check on films. For about 55 bulk oxide glasses at room temperature, it gave a median 0.8 of the measured value, and 0.65 to 1.1 for eight in ten. About a quarter of those were measured as diffusivities, which we multiplied by our own heat capacities. For 19 oxide and nitride films the median was 0.8 too, but that range was 0.5 to 1.6, and it predicted the changes between one laboratory's films no better than assuming none. In–Zn and In–Ga–Zn oxides read 0.45 to 0.75, and no oxide of Hf or Zr could be checked. Other temperatures are nearly unchecked, and the cold values can be much lower still, as Si₃N₄'s was at 100 K.", "at_300_k_w_per_m_k": 0.767, "along_x_y_and_z_at_300_k_w_per_m_k": [0.803, 0.698, 0.8], "by_temperature_w_per_m_k": {"100 K": 0.363, "150 K": 0.511, "200 K": 0.621, "250 K": 0.703, "300 K": 0.767, "400 K": 0.857, "500 K": 0.916, "600 K": 0.956}}, "dielectric_response": {"method": "Perturbation theory in r²SCAN+rVV10 by our DFT code, on a shifted 2×2×2 mesh, with the ions' part from the harmonic modes at Γ. One soft mode can dominate that part in a cell.", "known_error": "These weren't themselves checked against measurements. In 356 oxide cells both constants were a median 2% above those of a method in VASP, whose static constant erred by about 25% against measured oxides. That one was 1.6 to 1.8 times too high for five of nine films with much La or Zr, and only 0.4 to 0.6 of the four highest measured constants, those of Nb₂O₅, SrTa₂O₆, LaLuO₃ and a bismuth borate.", "electronic_dielectric_constant": 2.36, "static_dielectric_constant": 4.22, "mean_born_charges_e": {"B": 2.03, "N": -1.85, "O": -1.63, "Si": 3.26}}, "notes_on_the_results": {"caution": ["In this cell, as last relaxed in r²SCAN+rVV10 by our DFT code, boron has only two neighbours within 2 Å at 3 of 19 sites. The learned potential's fast quench often leaves such atoms, which a real glass needn't have. In r²SCAN+rVV10, cells with them typically have a harmonic mode at 1,800 to 2,100 cm⁻¹, which cells without them lack."]}, "run_times": ["r²SCAN+rVV10 relaxation, perturbation theory with a field and Allen–Feldman sums in our DFT code (101 atoms): 402 s on 16 vCPUs (AMD EPYC)."]}